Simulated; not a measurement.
{"defect": "Fe in place of Si", "place": "2.0 Å into the Si from interface 1, the (001) interface of Si₀.₇₅Ge₀.₂₅ under Si", "stack": "Si₀.₇₅Ge₀.₂₅ on Si(001)", "series": ["an impurity on one Si site of Si (at atom Si140) in a stack of Si₀.₇₅Ge₀.₂₅ on Si(001), by its element"], "model": "The clean cell has 240 atoms and is 12.2 × 12.2 Å in the plane. It repeats 17 Å of Si₀.₇₅Ge₀.₂₅ and 16 Å of Si, with no vacuum. The cell is a coherent (001) superlattice of 17 Å of Si₀.₇₅Ge₀.₂₅ and 16 Å of Si, with Si's r²SCAN lattice constant in the plane (a = 5.444 Å). The Si₀.₇₅Ge₀.₂₅ is compressed by 0.9%. The alloy is quasi-random, with nearly its mean composition in each plane, and its band edges are those of a small cell that was chosen to match larger random ones'. It was built from the ideal lattices, and r²SCAN relaxed its atoms and, with the alloy ordered, its period.", "method": "Plane-wave PAW DFT in our DFT code, with waves that fade out about a cutoff of 510 eV and end at 561, the one k-point (¼, ¼, ¼) and 0.01 eV of Gaussian smearing. The meta-GGA r²SCAN and the screened hybrid HSE06 each relaxed all the atoms, at a fixed lattice. The learned potential PET-MAD, which knows no charge, relaxed 46 starts near this site and proposed 10 forms. Rough neutral single points, and then the relaxed states' orbitals, suggested which charges could be stable with the Fermi level between about -0.3 and 1.1 eV on HSE06's scale below. No charge past ±4 was tried, nor past ±2 in a cell that differs from the clean one only by an O atom or an added H. r²SCAN relaxed the likeliest forms, and some that were built by rule, with the charge +3, +2, +1, 0, −1, −2, −3 or −4. In each charge that it held, it also relaxed any new form among the lowest two that another learned potential found from those forms and 32 or more distortions. That search had two rounds, whose starts and forms are counted together, repeats included. The second had more and other distortions, and handed up to twice as many forms to r²SCAN. HSE06 relaxed the lowest of them and further starts, with the charge +2, +1, 0, −1, −2 or −3. Each charge's lowest state was then solved again, in every functional, with a free spin and a search for lower electronic states. A charge counts only if it stays at the defect. Its periodic images are removed by this study's own solution of Komsa and Pasquarello's model, with a Gaussian charge and a fitted dipole between layers of calculated permittivity, lined up at the far atoms. As a check, HSE06 relaxed each state again in a cell of twice the area, without that search. A layer's band edges are calculated apart, in the same functional on a k-mesh, and lined up by the potential at its inner atoms. They are the bulk material's, and lack a thin layer's confinement, though a monolayer's are those of the lone sheet. A crystal's have r²SCAN's shift from spin–orbit coupling, which nothing else has, and a glass's lie in the tails of its bands. No energy has vibrations or temperature.", "known_errors": "Against 10 measured levels of dangling bonds at Si and SiC under SiO₂, HSE06 was 0.58 eV off on average (28% of the gap). That failed our check, as it did no better between like cases than predicting no change. On Si its +1/0 levels were on average 0.31 eV too low (28%), and its 0/−1 levels 0.13 eV too high (12%). On SiC those of a C adatom over a second-layer C, which may not be the measured centre, were 2.01 eV too high (62%). Against 46 measured levels of main-group defects in bulk crystals, placed in the middle of such stacks' channels, HSE06 gave a value for 43, and was 0.13 eV off on average (7% of the gap). That missed our marks, but beat predicting no change between like cases. Against 24 measured levels of transition metals placed likewise, HSE06 was 0.18 eV off on average (13% of the gap). That passed our check. Against 7 measured valence offsets of heterojunctions, HSE06 was 0.12 eV off on average (23% of their size). That missed our marks, but beat predicting no change between like cases. HSE06's isotropic hyperfine couplings were a median of 22% from 9 measured ones. That missed our marks, but beat predicting no change between like cases. This stack's HSE06 barrier for holes from Si₀.₇₅Ge₀.₂₅ into Si, as a mean over its interfaces, is 0.04 eV (21%) over the median of 4 laboratories' measurements. A 4×4 k-mesh moved r²SCAN's formation energies of seven defects by up to 0.03 eV (about 1%) in a stack on Si that is 12 Å wide, and a Si vacancy's by 0.18 eV (about 5%) in one of 11 Å. The search for forms had one round unless the method says two, and it can miss a lower one, above all in a glass. After one round, a harder search put some charge over 0.1 eV lower in r²SCAN in 18 of 70 random defects, by 0.55 eV on average (19% of those formation energies) and up to 1.3. After two, a third round did so in 8 of 50 others, by 0.47 eV on average (23% of those formation energies) and up to 1.0. A state with fewer than two unpaired electrons had our DFT code's light search for lower electronic states, and its standard one lowered none of 180 such states. In 139 defects, VASP's r²SCAN levels on the same structures differed by 0.02 eV on average (0.8% of the first layer's HSE06 gap).", "notes": ["At a level outside the gap of Si₀.₇₅Ge₀.₂₅, one of the two charges would in time give its carrier to those bands. It stays at the defect here, since this thin cell's gap is wider or its own atoms hold it.", "In HISS charge +1 has another spin than in HSE06.", "In r²SCAN charge 0 has another spin than in HSE06."], "conventions": "Edges, levels and orbitals count from each functional's own valence edge of Si₀.₇₅Ge₀.₂₅, where that layer comes nearest to the defect. A formation energy has the Fermi level there, and exchanges atoms with bcc Fe and Si. A solid element has its r²SCAN structure, a dense k-mesh, and no spin unless it's Cr, Mn, Fe, Co or Ni. A hybrid's energy for a metal is a doubtful zero, as the program often warned there of an unstable state, and its search lowered Co and Ni by 0.1 to 0.3 eV an atom. Atoms keep their numbers in the clean stack. The near atoms' places count from the defect's centre, with z across the layers. Each is at its periodic image nearest that, so a bond may cross the cell's edge. An IAO charge is an atom's charge in our DFT code's intrinsic atomic orbitals. A distortion includes any shift of whole layers against each other, which so small a cell can exaggerate.", "the_site_in_the_clean_stack_in_HSE06": {"atoms": [{"atom": "Si140", "bonds_angstrom": ["Si 2.354", "Si 2.355", "Si 2.359", "Si 2.362"], "bond_angles_degrees": [108.4, 109.5, 109.5, 109.5, 109.8, 110.1], "iao_charge": 0.0}]}, "band_edges_eV": {"HSE06": {"Si₀.₇₅Ge₀.₂₅": {"valence": 0.0, "conduction": 0.91}, "Si": {"valence": -0.26, "conduction": 0.86}}, "HISS": {"Si₀.₇₅Ge₀.₂₅": {"valence": 0.0, "conduction": 1.17}, "Si": {"valence": -0.28, "conduction": 1.12}}, "TASK": {"Si₀.₇₅Ge₀.₂₅": {"valence": 0.0, "conduction": 0.83}, "Si": {"valence": -0.25, "conduction": 0.75}}, "r²SCAN": {"Si₀.₇₅Ge₀.₂₅": {"valence": 0.0, "conduction": 0.57}, "Si": {"valence": -0.24, "conduction": 0.52}}, "G₀W₀ from HSE06, in the bulk crystal, on HSE06's scale, with no like correction to the defect's levels": {"known_error": "G₀W₀'s edges aren't shown to be better than the hybrids'. It has no vertex terms or vibrations, its gap of Si is 1.41 eV, or 26% over the 1.12 measured at room temperature, and a start from r²SCAN made seven crystals' gaps 6 to 15% narrower.", "Si₀.₇₅Ge₀.₂₅": {"valence": -0.55, "conduction": 0.62}, "Si": {"valence": -0.81, "conduction": 0.6}}}, "lowest held charges as the Fermi level rises through the gap of Si₀.₇₅Ge₀.₂₅": {"HSE06": ["0", "−1", "−2"], "HISS": ["0", "−1", "−2"], "TASK": ["0", "−1"], "r²SCAN": ["0", "−1"]}, "charge_transition_levels": [{"charges": "+1/0", "eV": {"HSE06": -0.16, "HISS": -0.04, "TASK": -0.25, "r²SCAN": -0.26}, "against Si₀.₇₅Ge₀.₂₅": {"under the valence edge": ["HSE06", "HISS", "TASK", "r²SCAN"]}, "in_HSE06": {"both_charges_can_be_the_lowest": true, "mass_weighted_distortion_angstrom_root_u": 1.6, "from the edges of Si₀.₇₅Ge₀.₂₅, eV": {"over_valence": -0.16, "under_conduction": 1.07}, "from the edges of Si, eV": {"over_valence": 0.11, "under_conduction": 1.02}, "at the fixed atoms of charge +1": {"vertical_level_eV": -0.08, "relaxation_energy_eV": 0.08}, "at the fixed atoms of charge 0": {"vertical_level_eV": -0.21, "relaxation_energy_eV": 0.06}, "eV in a cell of twice the area": -0.18}}, {"charges": "0/−1", "eV": {"HSE06": 0.19, "HISS": 0.26, "TASK": 0.06, "r²SCAN": 0.23}, "against Si₀.₇₅Ge₀.₂₅": {"in the gap": ["HSE06", "HISS", "TASK", "r²SCAN"]}, "in_HSE06": {"both_charges_can_be_the_lowest": true, "mass_weighted_distortion_angstrom_root_u": 2.0, "from the edges of Si₀.₇₅Ge₀.₂₅, eV": {"over_valence": 0.19, "under_conduction": 0.72}, "from the edges of Si, eV": {"over_valence": 0.46, "under_conduction": 0.67}, "at the fixed atoms of charge 0": {"vertical_level_eV": 0.29, "relaxation_energy_eV": 0.09}, "at the fixed atoms of charge −1": {"vertical_level_eV": 0.11, "relaxation_energy_eV": 0.08}, "eV in a cell of twice the area": 0.18}}, {"charges": "−1/−2", "eV": {"HSE06": 0.9, "HISS": 0.98, "TASK": 0.98, "r²SCAN": 0.72}, "against Si₀.₇₅Ge₀.₂₅": {"in the gap": ["HSE06", "HISS"], "over the conduction edge": ["TASK", "r²SCAN"]}, "in_HSE06": {"both_charges_can_be_the_lowest": true, "mass_weighted_distortion_angstrom_root_u": 0.6, "from the edges of Si₀.₇₅Ge₀.₂₅, eV": {"over_valence": 0.9, "under_conduction": 0.01}, "from the edges of Si, eV": {"over_valence": 1.16, "under_conduction": -0.03}, "at the fixed atoms of charge −2": {"vertical_level_eV": 0.86, "relaxation_energy_eV": 0.04}, "eV in a cell of twice the area": 0.9}}], "U = E(q+1) + E(q−1) − 2E(q), in eV, by q": {"+1": {"r²SCAN": 0.08}, "0": {"HSE06": 0.35, "HISS": 0.29, "TASK": 0.31, "r²SCAN": 0.49}, "−1": {"HSE06": 0.7, "HISS": 0.72, "TASK": 0.93, "r²SCAN": 0.49}}, "charge_states": [{"charge": "+1", "formation_energy_eV": {"HSE06": 2.72, "HISS": 2.68, "r²SCAN": 2.73}, "in_HSE06": {"net_spin_moment_mu_B": 3, "atoms": [{"atom": "Fe241", "bonds_angstrom": {"Si130": 2.396, "Si125": 2.4, "Si150": 2.416, "Si145": 2.425}, "bond_angles_degrees": [103.9, 106.7, 109.1, 111.1, 112.0, 114.1], "iao_charge": 0.89}], "new_bonds_angstrom": {"Si125–Fe241": 2.4, "Si130–Fe241": 2.4, "Si145–Fe241": 2.43, "Si150–Fe241": 2.42}, "largest_move_of_a_host_atom_angstrom": {"within 5 Å": 0.11, "beyond": 0.04}, "hirshfeld_spins": {"Fe241": 3.3}, "hyperfine_couplings_MHz": [{"atom": "Si145", "isotope": "Si-29", "isotropic": 8.4, "principal_values": [3.9, 5.0, 16.3]}, {"atom": "Fe241", "isotope": "Fe-57", "isotropic": -14.2, "principal_values": [-15.0, -14.4, -13.1]}, {"atom": "Si132", "isotope": "Si-29", "isotropic": -6.0, "principal_values": [-8.0, -5.1, -4.7]}, {"atom": "Si131", "isotope": "Si-29", "isotropic": -5.1, "principal_values": [-6.9, -4.4, -4.0]}], "localised_orbitals": [{"eV": -0.07, "spin": "up", "filling": 0.0, "share_on_the_near_atoms": 0.58, "largest_shares": {"Si145": 0.14, "Fe241": 0.12, "Si125": 0.09, "Si116": 0.04}}, {"eV": 0.01, "spin": "up", "filling": 0.0, "share_on_the_near_atoms": 0.57, "largest_shares": {"Si150": 0.13, "Fe241": 0.12, "Si130": 0.09, "Ge120": 0.04}}, {"eV": 0.75, "spin": "down", "filling": 0.0, "share_on_the_near_atoms": 0.69, "largest_shares": {"Fe241": 0.35, "Si145": 0.07}}], "included_correction_for_periodic_images_eV": 0.04, "near_atoms_angstrom": {"Fe241": [0.05, -0.01, -0.01], "Si125": [-0.64, 1.86, -1.34], "Si145": [-1.83, -0.6, 1.4], "Si130": [0.8, -1.89, -1.29], "Si150": [1.94, 0.53, 1.39], "Ge120": [-1.13, -2.43, -2.65], "Si116": [1.25, 2.37, -2.68], "Si135": [-3.62, -1.22, 0.01], "Si156": [1.25, 2.38, 2.71], "Si160": [-1.13, -2.44, 2.72], "Si115": [-2.43, 1.24, -2.72], "Si155": [-2.4, 1.22, 2.76], "Si131": [-1.19, 3.67, 0.04], "Si133": [3.72, 1.17, 0.0], "Si112": [2.53, -1.26, -2.73], "Si152": [2.51, -1.28, 2.77], "Si132": [1.31, -3.73, 0.06]}}, "change of HSE06's formation energy in a cell of twice the area, eV": 0.04, "higher_forms_without_the_electronic_search": {"r²SCAN": [{"eV_higher": 0.01, "net_spin_moment_mu_B": 1, "new_bonds_angstrom": {"Si125–Fe241": 2.33, "Si130–Fe241": 2.32, "Si145–Fe241": 2.33, "Si150–Fe241": 2.33}}, {"eV_higher": 1.04, "net_spin_moment_mu_B": 3, "new_bonds_angstrom": {"Si130–Fe241": 2.32, "Si132–Fe241": 2.57, "Si145–Fe241": 2.39, "Si150–Fe241": 2.35, "Si152–Fe241": 2.58, "Si160–Fe241": 2.61}}, {"eV_higher": 1.25, "net_spin_moment_mu_B": 3, "new_bonds_angstrom": {"Si125–Si150": 2.63, "Si130–Fe241": 2.38, "Si132–Fe241": 2.64, "Si145–Fe241": 2.4, "Si150–Fe241": 2.36, "Si152–Fe241": 2.42, "Si160–Fe241": 2.66}, "broken_bonds_angstrom": {"Si150–Si152": 3.01}}, {"eV_higher": 1.28, "net_spin_moment_mu_B": 3, "new_bonds_angstrom": {"Si125–Fe241": 2.39, "Si130–Si145": 2.63, "Si131–Fe241": 2.63, "Si145–Fe241": 2.37, "Si150–Fe241": 2.4, "Si155–Fe241": 2.43, "Si156–Fe241": 2.65}, "broken_bonds_angstrom": {"Si145–Si155": 2.97}}]}}, {"charge": "0", "formation_energy_eV": {"HSE06": 2.57, "HISS": 2.64, "r²SCAN": 2.48}, "in_HSE06": {"net_spin_moment_mu_B": 4, "atoms": [{"atom": "Fe241", "bonds_angstrom": {"Si125": 2.388, "Si145": 2.388, "Si130": 2.399, "Si150": 2.422}, "bond_angles_degrees": [101.0, 108.2, 110.8, 112.0, 112.0, 112.3], "iao_charge": 0.95}], "new_bonds_angstrom": {"Si125–Fe241": 2.39, "Si130–Fe241": 2.4, "Si145–Fe241": 2.39, "Si150–Fe241": 2.42}, "largest_move_of_a_host_atom_angstrom": {"within 5 Å": 0.12, "beyond": 0.06}, "hirshfeld_spins": {"Fe241": 3.48}, "hyperfine_couplings_MHz": [{"atom": "Si145", "isotope": "Si-29", "isotropic": -10.0, "principal_values": [-16.7, -6.9, -6.5]}, {"atom": "Si125", "isotope": "Si-29", "isotropic": -9.2, "principal_values": [-15.6, -6.2, -5.7]}, {"atom": "Fe241", "isotope": "Fe-57", "isotropic": -11.4, "principal_values": [-13.5, -11.6, -9.0]}, {"atom": "Si116", "isotope": "Si-29", "isotropic": -4.8, "principal_values": [-6.6, -3.9, -3.9]}], "localised_orbitals": [{"eV": 0.3, "spin": "up", "filling": 0.0, "share_on_the_near_atoms": 0.62, "largest_shares": {"Si150": 0.15, "Fe241": 0.14, "Si130": 0.11, "Ge120": 0.04}}, {"eV": 1.1, "spin": "down", "filling": 0.0, "share_on_the_near_atoms": 0.55, "largest_shares": {"Fe241": 0.29}}, {"eV": 1.13, "spin": "down", "filling": 0.0, "share_on_the_near_atoms": 0.61, "largest_shares": {"Fe241": 0.31, "Si130": 0.05, "Si150": 0.05}}], "included_correction_for_periodic_images_eV": 0.0, "near_atoms_angstrom": {"Fe241": [0.0, 0.0, 0.0], "Si125": [-0.57, 1.86, -1.38], "Si145": [-1.79, -0.64, 1.44], "Si130": [0.82, -1.85, -1.28], "Si150": [1.93, 0.51, 1.37], "Ge120": [-1.11, -2.4, -2.63], "Si156": [1.24, 2.36, 2.7], "Si135": [-3.6, -1.22, 0.05], "Si131": [-1.18, 3.64, 0.02], "Si115": [-2.4, 1.27, -2.71], "Si155": [-2.42, 1.19, 2.77], "Si116": [1.26, 2.42, -2.74], "Si160": [-1.18, -2.47, 2.77], "Si133": [3.71, 1.17, 0.0], "Si132": [1.3, -3.7, 0.06], "Si112": [2.54, -1.25, -2.74], "Si152": [2.49, -1.28, 2.77]}}, "change of HSE06's formation energy in a cell of twice the area, eV": 0.02, "higher_forms_without_the_electronic_search": {"HSE06": [{"eV_higher": 0.72, "net_spin_moment_mu_B": 0, "new_bonds_angstrom": {"Si125–Fe241": 2.27, "Si130–Fe241": 2.26, "Si145–Fe241": 2.27, "Si150–Fe241": 2.26}}], "r²SCAN": [{"eV_higher": 0.09, "net_spin_moment_mu_B": 4, "new_bonds_angstrom": {"Si125–Fe241": 2.37, "Si130–Fe241": 2.37, "Si145–Fe241": 2.37, "Si150–Fe241": 2.38}}, {"eV_higher": 0.1, "net_spin_moment_mu_B": 2, "new_bonds_angstrom": {"Si125–Fe241": 2.32, "Si130–Fe241": 2.32, "Si145–Fe241": 2.33, "Si150–Fe241": 2.33}}, {"eV_higher": 1.42, "net_spin_moment_mu_B": 0, "new_bonds_angstrom": {"Si125–Fe241": 2.37, "Si130–Si150": 2.64, "Si131–Fe241": 2.58, "Si145–Fe241": 2.37, "Si150–Fe241": 2.29, "Si155–Fe241": 2.6, "Si156–Fe241": 2.27, "Si165–Fe241": 2.85}, "broken_bonds_angstrom": {"Si150–Si156": 2.86}}, {"eV_higher": 1.58, "net_spin_moment_mu_B": 0, "new_bonds_angstrom": {"Si115–Fe241": 2.64, "Ge120–Fe241": 2.36, "Si125–Fe241": 2.36, "Si130–Si150": 2.64, "Si130–Fe241": 2.28, "Si135–Fe241": 2.56, "Si145–Fe241": 2.33}, "broken_bonds_angstrom": {"Ge120–Si130": 2.91}}]}}, {"charge": "−1", "formation_energy_eV": {"HSE06": 2.76, "HISS": 2.9, "r²SCAN": 2.71}, "in_HSE06": {"net_spin_moment_mu_B": 5, "atoms": [{"atom": "Fe241", "bonds_angstrom": {"Si130": 2.39, "Si150": 2.392, "Si145": 2.394, "Si125": 2.395}, "bond_angles_degrees": [107.4, 109.3, 109.5, 109.9, 110.2, 110.5], "iao_charge": 1.03}], "new_bonds_angstrom": {"Si125–Fe241": 2.39, "Si130–Fe241": 2.39, "Si145–Fe241": 2.39, "Si150–Fe241": 2.39}, "largest_move_of_a_host_atom_angstrom": {"within 5 Å": 0.04, "beyond": 0.02}, "hirshfeld_spins": {"Fe241": 3.71}, "hyperfine_couplings_MHz": [{"atom": "Si130", "isotope": "Si-29", "isotropic": -10.5, "principal_values": [-15.5, -8.1, -8.0]}, {"atom": "Si150", "isotope": "Si-29", "isotropic": -10.1, "principal_values": [-15.4, -7.5, -7.4]}, {"atom": "Si145", "isotope": "Si-29", "isotropic": -8.0, "principal_values": [-12.7, -5.6, -5.6]}, {"atom": "Fe241", "isotope": "Fe-57", "isotropic": -10.9, "principal_values": [-11.2, -10.8, -10.6]}], "localised_orbitals": [{"eV": 0.12, "spin": "up", "filling": 1.0, "share_on_the_near_atoms": 0.54, "largest_shares": {"Si150": 0.11, "Fe241": 0.11, "Si130": 0.1, "Ge120": 0.04}}], "included_correction_for_periodic_images_eV": 0.04, "near_atoms_angstrom": {"Fe241": [0.05, 0.0, 0.02], "Si125": [-0.57, 1.85, -1.37], "Si145": [-1.79, -0.64, 1.41], "Si130": [0.73, -1.87, -1.32], "Si150": [1.91, 0.59, 1.41], "Si135": [-3.61, -1.23, 0.04], "Si115": [-2.39, 1.25, -2.7], "Si131": [-1.16, 3.64, 0.02], "Ge120": [-1.13, -2.48, -2.68], "Si155": [-2.39, 1.18, 2.75], "Si116": [1.26, 2.41, -2.72], "Si160": [-1.18, -2.46, 2.76], "Si156": [1.29, 2.41, 2.75], "Si133": [3.71, 1.18, 0.03], "Si112": [2.5, -1.27, -2.72], "Si132": [1.28, -3.69, 0.03], "Si152": [2.5, -1.23, 2.76]}}, "change of HSE06's formation energy in a cell of twice the area, eV": 0.0, "higher_forms_without_the_electronic_search": {"HSE06": [{"eV_higher": 0.16, "net_spin_moment_mu_B": 3, "new_bonds_angstrom": {"Si125–Fe241": 2.37, "Si130–Fe241": 2.37, "Si145–Fe241": 2.37, "Si150–Fe241": 2.38}}], "r²SCAN": [{"eV_higher": 0.1, "net_spin_moment_mu_B": 3, "new_bonds_angstrom": {"Si125–Fe241": 2.33, "Si130–Fe241": 2.32, "Si145–Fe241": 2.33, "Si150–Fe241": 2.33}}, {"eV_higher": 0.11, "net_spin_moment_mu_B": 1, "new_bonds_angstrom": {"Si125–Fe241": 2.27, "Si130–Fe241": 2.25, "Si145–Fe241": 2.26, "Si150–Fe241": 2.25}}, {"eV_higher": 1.33, "net_spin_moment_mu_B": 1, "new_bonds_angstrom": {"Si112–Fe241": 2.67, "Si116–Fe241": 2.62, "Si125–Fe241": 2.36, "Si130–Fe241": 2.33, "Si133–Fe241": 2.31, "Si150–Fe241": 2.26}, "broken_bonds_angstrom": {"Si133–Si150": 2.87}}, {"eV_higher": 1.47, "net_spin_moment_mu_B": 1, "new_bonds_angstrom": {"Si130–Fe241": 2.33, "Si132–Fe241": 2.53, "Si145–Fe241": 2.34, "Si150–Fe241": 2.33, "Si152–Fe241": 2.52, "Si160–Fe241": 2.5}}]}}, {"charge": "−2", "formation_energy_eV": {"HSE06": 3.66, "HISS": 3.88, "r²SCAN": 3.43}, "in_HSE06": {"net_spin_moment_mu_B": 4, "atoms": [{"atom": "Fe241", "bonds_angstrom": {"Si130": 2.366, "Si150": 2.368, "Si145": 2.373, "Si125": 2.374}, "bond_angles_degrees": [107.4, 109.0, 109.4, 110.0, 110.3, 110.7], "iao_charge": 0.9}], "new_bonds_angstrom": {"Si125–Fe241": 2.37, "Si130–Fe241": 2.37, "Si145–Fe241": 2.37, "Si150–Fe241": 2.37}, "largest_move_of_a_host_atom_angstrom": {"within 5 Å": 0.04, "beyond": 0.03}, "hirshfeld_spins": {"Fe241": 3.35}, "hyperfine_couplings_MHz": [{"atom": "Fe241", "isotope": "Fe-57", "isotropic": -12.2, "principal_values": [-18.0, -15.3, -3.4]}, {"atom": "Si125", "isotope": "Si-29", "isotropic": 10.0, "principal_values": [9.7, 10.1, 10.3]}, {"atom": "Si145", "isotope": "Si-29", "isotropic": 8.7, "principal_values": [8.3, 8.7, 9.0]}, {"atom": "Si150", "isotope": "Si-29", "isotropic": 7.8, "principal_values": [7.4, 7.9, 8.2]}], "localised_orbitals": [{"eV": -0.28, "spin": "down", "filling": 1.0, "share_on_the_near_atoms": 0.52, "largest_shares": {"Fe241": 0.38}}, {"eV": 0.47, "spin": "up", "filling": 1.0, "share_on_the_near_atoms": 0.64, "largest_shares": {"Si125": 0.14, "Fe241": 0.14, "Si150": 0.06, "Si145": 0.05}}, {"eV": 0.51, "spin": "up", "filling": 1.0, "share_on_the_near_atoms": 0.65, "largest_shares": {"Fe241": 0.14, "Si145": 0.12, "Si130": 0.1, "Si125": 0.05}}, {"eV": 0.61, "spin": "up", "filling": 1.0, "share_on_the_near_atoms": 0.65, "largest_shares": {"Fe241": 0.14, "Si150": 0.13, "Si130": 0.09, "Si145": 0.06}}], "included_correction_for_periodic_images_eV": 0.18, "near_atoms_angstrom": {"Fe241": [0.05, 0.0, 0.02], "Si145": [-1.77, -0.63, 1.39], "Si125": [-0.57, 1.83, -1.36], "Si130": [0.72, -1.84, -1.3], "Si150": [1.89, 0.58, 1.4], "Si135": [-3.6, -1.22, 0.05], "Si131": [-1.15, 3.63, 0.01], "Ge120": [-1.11, -2.48, -2.68], "Si115": [-2.39, 1.27, -2.7], "Si155": [-2.4, 1.17, 2.76], "Si116": [1.24, 2.41, -2.72], "Si160": [-1.19, -2.44, 2.75], "Si156": [1.31, 2.4, 2.75], "Si133": [3.71, 1.17, 0.05], "Si132": [1.28, -3.68, 0.02], "Si112": [2.49, -1.29, -2.72], "Si152": [2.51, -1.22, 2.76]}}, "change of HSE06's formation energy in a cell of twice the area, eV": 0.0, "higher_forms_without_the_electronic_search": {"HSE06": [{"eV_higher": 0.52, "net_spin_moment_mu_B": 2, "new_bonds_angstrom": {"Si125–Fe241": 2.33, "Si130–Fe241": 2.29, "Si145–Fe241": 2.32, "Si150–Fe241": 2.29}}], "r²SCAN": [{"eV_higher": 0.09, "net_spin_moment_mu_B": 2, "new_bonds_angstrom": {"Si125–Fe241": 2.28, "Si130–Fe241": 2.25, "Si145–Fe241": 2.28, "Si150–Fe241": 2.25}}, {"eV_higher": 0.29, "net_spin_moment_mu_B": 0, "new_bonds_angstrom": {"Si125–Fe241": 2.26, "Si130–Fe241": 2.21, "Si145–Fe241": 2.22, "Si150–Fe241": 2.21}}, {"eV_higher": 1.49, "net_spin_moment_mu_B": 0, "new_bonds_angstrom": {"Si130–Fe241": 2.29, "Si132–Fe241": 2.53, "Si145–Fe241": 2.3, "Si150–Fe241": 2.29, "Si152–Fe241": 2.5, "Si160–Fe241": 2.51, "Si170–Fe241": 2.83}}, {"eV_higher": 1.52, "net_spin_moment_mu_B": 0, "new_bonds_angstrom": {"Si110–Fe241": 2.84, "Si112–Fe241": 2.53, "Si116–Fe241": 2.51, "Si125–Fe241": 2.31, "Si130–Fe241": 2.29, "Si133–Fe241": 2.49, "Si150–Fe241": 2.3}}, {"eV_higher": 1.72, "net_spin_moment_mu_B": 0, "new_bonds_angstrom": {"Si115–Fe241": 2.56, "Ge120–Fe241": 2.6, "Si125–Fe241": 2.27, "Si130–Fe241": 2.28, "Si135–Fe241": 2.52, "Si145–Fe241": 2.26}}]}}], "charges_tried_and_not_held": {"HSE06": {"+2": "a hole lay in the stack's own filled states, wholly or in part", "−3": "an electron lay in the stack's own empty states, wholly or in part"}, "r²SCAN": {"+3": "a hole lay in the stack's own filled states, wholly or in part", "−3": "an electron lay in the stack's own empty states, wholly or in part", "−4": "an electron lay in the stack's own empty states, wholly or in part"}}, "agreement_of_the_functionals": {"formation_energies_of_one_sign": "4 of 4"}, "run_times": ["r²SCAN relaxation in our DFT code (240 atoms): 38 s on 16 vCPUs (AMD EPYC).", "search of the defect's forms with the learned potential PET-MAD, 2 runs (240 atoms): 251 to 327 s each on 16 vCPUs (AMD EPYC).", "r²SCAN single point with a search for lower states in our DFT code (240 atoms): 121 s on 16 vCPUs (AMD EPYC).", "r²SCAN rough single points on the proposed forms in our DFT code, 2 runs (240 atoms): 40 to 161 s each on 16 vCPUs (AMD EPYC 9755).", "r²SCAN relaxation in our DFT code, 46 runs (240 atoms): 11 to 42 s each on one H100.", "relaxations with a learned potential, and not DFT, 10 runs (240 atoms): 4 to 12 s each on one shared H100.", "r²SCAN single point with a search for lower states in our DFT code, 5 runs (240 atoms): 32 to 55 s each on one H100.", "HSE06 relaxation in our DFT code, 2 runs (240 to 480 atoms): 15 to 34 s each on one H200.", "HSE06 single point with a search for lower states in our DFT code (240 atoms): 36 s on one H200.", "HSE06 relaxation in our DFT code, 14 runs (240 to 480 atoms): 18 to 164 s each on one H100.", "HSE06 single point with a search for lower states in our DFT code, 9 runs (240 atoms): 132 to 263 s each on one H100.", "HISS single point with a search for lower states in our DFT code, 4 runs (240 atoms): 183 to 290 s each on one H100.", "HISS single point with a search for lower states in our DFT code (240 atoms): 59 s on one H200.", "TASK single point with a search for lower states in our DFT code, 4 runs (240 atoms): 20 to 25 s each on one H100.", "TASK single point with a search for lower states in our DFT code (240 atoms): 140 s on 16 vCPUs (AMD EPYC)."]}